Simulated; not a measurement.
{"formula": "La2B3Cl", "space_group": "P-6m2", "property": "electric field gradients and quadrupole couplings", "method": {"name": "r²SCAN", "program": "dft", "known_error": "In our tests on 74 crystals, 83 quadrupole couplings of various elements lay typically 10% from the measured ones, and within 25% four times in five, though small ones can be far off."}, "notes": ["The gradients are for atoms at rest. Vzz is the tensor's principal value of largest size. A coupling is the size of eQVzz/h, for the isotope's tabulated quadrupole moment Q (Stone, IAEA, INDC(NDS)-0833, 2021). A site's number counts its element's sites in the structure's order."], "values": {"sites": {"La1": {"Vzz_1e21_V_per_m2": -7.86, "asymmetry": 0.0, "isotope": "139La", "quadrupole_coupling_size_MHz": 39.2, "highest_NQR_line_MHz": 8.39}, "La2": {"Vzz_1e21_V_per_m2": -4.99, "asymmetry": 0.54, "isotope": "139La", "quadrupole_coupling_size_MHz": 24.9, "highest_NQR_line_MHz": 5.17}, "B1": {"Vzz_1e21_V_per_m2": -0.88, "asymmetry": 0.68, "isotope": "11B", "quadrupole_coupling_size_MHz": 0.867, "highest_NQR_line_MHz": 0.466}, "B2": {"Vzz_1e21_V_per_m2": 1.66, "asymmetry": 0.35, "isotope": "11B", "quadrupole_coupling_size_MHz": 1.63, "highest_NQR_line_MHz": 0.831}, "B3": {"Vzz_1e21_V_per_m2": 1.67, "asymmetry": 0.29, "isotope": "11B", "quadrupole_coupling_size_MHz": 1.64, "highest_NQR_line_MHz": 0.831}, "B4": {"Vzz_1e21_V_per_m2": -0.85, "asymmetry": 0.76, "isotope": "11B", "quadrupole_coupling_size_MHz": 0.836, "highest_NQR_line_MHz": 0.457}, "Cl1": {"Vzz_1e21_V_per_m2": 1.48, "asymmetry": 0.0, "Vzz_axis": "along c", "isotope": "35Cl", "quadrupole_coupling_size_MHz": 2.93, "highest_NQR_line_MHz": 1.47}, "Cl2": {"Vzz_1e21_V_per_m2": 1.42, "asymmetry": 0.65, "Vzz_axis": "along c", "isotope": "35Cl", "quadrupole_coupling_size_MHz": 2.8, "highest_NQR_line_MHz": 1.5}}}, "structure": {"cell": {"a": 7.814, "c": 8.24}, "sites": [["La", "2g", 0, 0, 0.2405], ["La", "6n", 0.5005, 0.4995, 0.2266], ["B", "3j", 0.1394, 0.8606, 0], ["B", "3j", 0.2628, 0.7372, 0], ["B", "3j", 0.7372, 0.2628, 0], ["B", "3j", 0.861, 0.139, 0], ["Cl", "1d", "1/3", "2/3", 0.5], ["Cl", "3k", 0.8307, 0.1693, 0.5]], "relaxed_in": "r²SCAN", "starting_structure": "a calculated one from the Materials Project"}, "ground_state": {"method": "r²SCAN", "program": "dft", "energy_above_hull_meV_per_atom": 0, "magnetic_order": "none"}, "notes_on_the_results": {"notes": ["By Löwdin's projections, Cl1's p orbital along the axis of Vzz holds 1.77 electrons, and the two across it 1.83 each on average; Cl2's p orbital along the axis of Vzz holds 1.77 electrons, and the two across it 1.82 each on average. These counts move charge from anions to cations, so they compare only between sites with like neighbours, and to about 0.03 electron. In our tests an imbalance of under 0.2 electron followed the gradient poorly.", "At La1, La2, B1, B2, B3 and B4, a coarser mesh of k-points may change the gradient by up to a quarter, or by 0.04 × 10²¹ V/m² where it is small.", "The remaining notes are on the crystal's structure and ground state.", "The crystal's relaxation began in space group P-6 with 24 atoms in the primitive cell, and ended within 0.03 Å of the higher symmetry of space group P-6m2."]}, "run_times": {"this_property": ["r²SCAN single point with electric field gradients, 2 runs (24 atoms): 21 s (294 k-points) and 29 s (8×8×8 k-mesh) on 16 vCPUs (AMD EPYC).", "r²SCAN single point (24 atoms, 294 k-points): 27 s on 16 vCPUs (AMD EPYC).", "Together these used 21 vCPU-minutes."]}}